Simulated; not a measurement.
{"material": "amorphous SiO₂/largely crystalline HfO₂ with an oxide layer of 75% Y and 25% Sc", "family": "dipole layers between amorphous silica and largely crystalline hafnia", "design": {"dopant": "Y", "codopant": "Sc", "share": 25}, "added_cations_1e14_per_cm2": {"Sc": 1.81, "Y": 5.44}, "method": "Learned potentials made this structure. NEP89 quenched the two films, and PET-MAD relaxed them, and then, with every mass set to 25 u, melted the middle of the stack at 5000 K, held it at 3200 K for 4.5 ps, cooled it to 1400 K in 9 ps and then to 100 K, and relaxed it. r²SCAN at 500 eV (PAW, Γ point, dipole correction) then relaxed it for up to 12 steps, towards 0.12 eV/Å. Atoms tagged 0 stayed where the potentials put them, and those tagged 2 moved as one body. The undoped stacks' and crystalline oxides' values were calculated beforehand in the DFT code, with the same PAW files. A threshold shift is the vacuum step of a blank, which is the same stack with a layer of HfO₂, less this stack's.", "check_against_measurements": "This method missed its check: for six elements, differences between mean shifts were 0.32 V off, where 0.25 was allowed and predicting no change gives 0.44. That supports a large change's direction, and not its size. The other quantities are unchecked. Measured with Sc alone, in other stacks: −0.05 V for a whole film of its oxide, with fixed charge taken out (Adachi et al., ECS Transactions 11(4), 157, 2007). Measured with Y alone, in other stacks: −0.14 V for 0.1 nm of its oxide, and −0.22 V for 0.7 nm (Zheng et al., IEEE Transactions on Electron Devices, 2022).", "limits": "There is no silicon channel, gate metal or fixed charge, and the layer was put at the interface by hand. The potentials have no explicit long-range electrostatics. PET-MAD's energies favour large dipoles more than r²SCAN's do, so it probably exaggerates differences between layers. The slab's free faces can set its gap. The melt's height is fixed by an assumed volume for each oxide, which the added thickness mostly repeats.", "note": "This is one small glass. Its step scatters from glass to glass by 0.6 to 1.2 V, depending on the layer, so only the mean of many is a prediction. A state's shares are as the DFT code divides it among the atoms, and another division would give other shares.", "zero_of_the_shifts": "The blank only adds HfO₂ to HfO₂, which should shift nothing, yet its vacuum step lies 0.26 ± 0.05 V from that of the stack with no layer, for an unknown cause. So the zero of these shifts is unsure by about that much, and those from the blank were mostly more negative than the measured ones.", "threshold_shift_of_all_cells_V": {"mean": -0.371, "standard_error": 0.071, "cells": 128, "mean_from_the_stack_with_no_layer": -0.106}, "r2SCAN": {"vacuum_step_hafnia_less_silica_eV": -0.902, "slab_gap_eV": 4.399, "highest_filled_state_shares": {"Si": 0.0, "O": 0.95, "Hf": 0.04, "Y": 0.0, "Sc": 0.0}, "lowest_empty_state_shares": {"Si": 0.04, "O": 0.57, "Hf": 0.22, "Y": 0.14, "Sc": 0.02}, "threshold_shift_V": -1.12, "largest_force_left_eV_per_angstrom": 0.104, "dopants": {"Sc": {"effective_coordination_number": 5.68, "oxygen_bond_angstrom": 2.122, "share_of_its_oxygens_on_Si": 0.08, "share_of_its_oxygens_on_Hf": 0.92}, "Y": {"effective_coordination_number": 5.49, "oxygen_bond_angstrom": 2.284, "share_of_its_oxygens_on_Si": 0.39, "share_of_its_oxygens_on_Hf": 0.64}}, "Si_O_Si_bridges": 42, "oxygens_on_one_Si": 12, "O_O_bonds": 0}, "structure_from_the_learned_potentials": {"cell_angstrom": [10.5, 10.5, 29.0], "elements": "Si O Si O Si O Si Si O O O Si O Si O O O Si O O O O Si O Si O O O O Si O O O O O O Si Si Si Si Si O O O O O Si O O O O O O O O O Si O O O Si Si O O O Si O Si O O Si Si O O Hf Hf O O Hf O Hf O O O O Hf Hf O Hf O Hf O O Hf O O O O O Hf O Hf O O O O Hf O O O O Hf O O Hf O O Hf Hf O O Hf O Hf Hf O Hf O O O Hf O O O Hf O O O O O O Hf Hf O Y O O Y O O O Sc Y O O Sc Y O O Y O Y O O", "tags": "01010000111111011111110110011001001011101000011110000010000101001101001012122112212112211222111221112121111122121111221112221212122122122212122211111111111111111111", "positions_angstrom": [[3.743, 9.258, 7.206], [5.312, 4.245, 10.348], [0.996, 9.025, 6.364], [3.809, 2.006, 10.867], [5.669, 6.847, 7.372], [3.729, 0.395, 7.419], [1.188, 6.043, 6.045], [9.689, 3.949, 5.813], [6.466, 10.435, 11.05], [3.237, 8.996, 13.432], [1.578, 4.758, 11.997], [8.722, 1.214, 9.296], [1.707, 8.687, 10.91], [1.464, 4.013, 10.587], [6.398, 7.084, 8.797], [10.154, 0.097, 15.441], [9.696, 3.644, 12.502], [0.375, 4.612, 13.102], [0.187, 4.618, 9.856], [8.974, 10.467, 10.291], [10.226, 6.014, 13.461], [7.032, 3.532, 12.039], [3.985, 4.706, 6.166], [6.984, 1.738, 15.856], [0.55, 3.681, 15.83], [5.349, 4.508, 5.24], [6.988, 3.467, 7.074], [8.721, 2.476, 10.35], [0.953, 5.016, 16.663], [10.188, 5.199, 8.479], [9.614, 4.097, 7.441], [8.153, 9.131, 12.686], [8.946, 6.193, 8.763], [3.477, 3.138, 6.404], [2.804, 4.144, 9.683], [4.702, 2.614, 8.486], [6.323, 4.876, 11.418], [0.004, 9.069, 15.036], [4.161, 3.283, 9.819], [4.295, 1.884, 7.102], [8.508, 2.733, 11.952], [2.595, 9.152, 6.056], [4.532, 5.652, 7.416], [8.241, 4.316, 5.108], [0.747, 9.041, 7.975], [1.219, 2.429, 10.795], [1.933, 9.299, 12.504], [8.063, 8.189, 10.361], [0.677, 8.977, 13.5], [8.18, 1.117, 6.07], [0.695, 7.567, 5.697], [9.844, 1.242, 8.079], [0.072, 10.287, 5.876], [0.232, 5.026, 5.227], [2.057, 0.313, 9.558], [2.716, 5.594, 5.641], [6.854, 4.629, 5.922], [5.634, 1.477, 6.289], [7.288, 1.22, 8.48], [4.836, 3.129, 13.884], [9.772, 1.103, 6.428], [7.842, 9.61, 11.159], [5.046, 8.304, 6.869], [3.22, 8.6, 8.599], [7.547, 5.742, 10.835], [7.754, 6.83, 9.627], [6.85, 6.189, 6.432], [1.843, 9.208, 9.298], [0.929, 5.877, 7.656], [10.278, 2.436, 5.629], [2.291, 1.244, 10.85], [7.044, 1.832, 6.984], [1.481, 6.888, 18.579], [3.06, 3.062, 21.879], [10.495, 8.297, 18.293], [1.811, 6.554, 23.466], [5.914, 4.808, 23.89], [4.034, 6.204, 18.049], [3.114, 10.181, 19.711], [0.665, 4.804, 23.892], [1.812, 3.056, 23.466], [6.336, 9.721, 16.528], [8.31, 3.055, 21.88], [5.536, 4.309, 16.265], [1.956, 1.502, 19.273], [9.723, 8.304, 22.362], [7.062, 3.056, 23.466], [4.371, 4.776, 20.185], [3.173, 2.953, 19.755], [0.667, 8.304, 23.886], [4.474, 8.308, 22.361], [5.589, 10.058, 22.076], [6.98, 4.813, 19.962], [5.196, 5.001, 14.3], [9.471, 4.848, 20.259], [0.667, 1.306, 23.889], [8.308, 6.559, 21.879], [9.378, 1.299, 20.238], [5.854, 10.343, 13.85], [4.419, 9.67, 14.973], [3.108, 4.809, 23.838], [7.953, 6.63, 19.675], [0.337, 6.552, 22.076], [5.582, 5.807, 12.481], [6.931, 8.508, 19.525], [3.856, 8.234, 20.138], [8.171, 10.106, 19.751], [6.606, 6.506, 18.048], [0.339, 3.056, 22.076], [3.058, 10.055, 21.878], [7.346, 3.606, 17.897], [9.724, 4.804, 22.363], [1.884, 4.555, 19.66], [4.384, 2.896, 18.062], [8.382, 3.127, 19.671], [1.437, 9.623, 18.738], [8.359, 1.31, 23.837], [1.81, 10.054, 23.463], [3.008, 6.353, 19.769], [7.281, 5.263, 14.598], [4.114, 0.889, 15.924], [9.724, 1.307, 22.362], [5.916, 1.306, 23.891], [7.06, 6.557, 23.465], [5.767, 0.952, 17.434], [3.109, 8.306, 23.836], [5.633, 4.778, 18.394], [3.108, 1.308, 23.831], [4.533, 10.07, 18.32], [8.356, 4.807, 23.834], [4.474, 4.807, 22.362], [9.517, 8.323, 20.192], [8.359, 8.307, 23.838], [8.308, 10.058, 21.88], [7.533, 3.642, 15.939], [5.588, 3.057, 22.077], [3.059, 6.557, 21.879], [5.917, 8.309, 23.889], [9.351, 6.572, 18.227], [0.335, 10.055, 22.076], [3.416, 5.286, 15.073], [4.476, 1.306, 22.36], [7.062, 10.056, 23.467], [5.588, 6.558, 22.075], [8.367, 6.959, 13.494], [0.858, 8.302, 16.214], [1.122, 3.824, 14.308], [5.774, 1.429, 12.422], [9.937, 3.117, 18.397], [2.134, 0.415, 12.21], [9.284, 9.936, 18.08], [0.221, 5.008, 18.627], [3.557, 2.998, 15.856], [9.473, 3.435, 15.707], [1.448, 2.47, 16.453], [5.502, 8.231, 17.863], [2.514, 6.704, 16.409], [9.019, 8.35, 14.996], [7.041, 1.143, 19.001], [0.301, 1.133, 17.904], [4.282, 8.061, 16.117], [7.961, 10.451, 14.685], [8.065, 1.505, 12.908], [4.274, 1.305, 20.339]]}, "structure_after_r2SCAN": {"cell_angstrom": [10.5, 10.5, 29.0], "elements": "Si O Si O Si O Si Si O O O Si O Si O O O Si O O O O Si O Si O O O O Si O O O O O O Si Si Si Si Si O O O O O Si O O O O O O O O O Si O O O Si Si O O O Si O Si O O Si Si O O Hf Hf O O Hf O Hf O O O O Hf Hf O Hf O Hf O O Hf O O O O O Hf O Hf O O O O Hf O O O O Hf O O Hf O O Hf Hf O O Hf O Hf Hf O Hf O O O Hf O O O Hf O O O O O O Hf Hf O Y O O Y O O O Sc Y O O Sc Y O O Y O Y O O", "tags": "01010000111111011111110110011001001011101000011110000010000101001101001012122112212112211222111221112121111122121111221112221212122122122212122211111111111111111111", "positions_angstrom": [[3.743, 9.258, 7.206], [5.204, 4.245, 10.345], [0.996, 9.025, 6.364], [3.768, 1.943, 10.84], [5.669, 6.847, 7.372], [3.729, 0.395, 7.419], [1.188, 6.043, 6.045], [9.689, 3.949, 5.813], [6.518, 10.391, 10.948], [3.183, 8.771, 13.294], [1.566, 4.717, 11.954], [8.723, 1.158, 9.287], [1.643, 8.608, 10.827], [1.419, 3.939, 10.565], [6.398, 7.084, 8.797], [10.095, -0.056, 15.328], [9.62, 3.68, 12.418], [0.371, 4.519, 13.058], [0.154, 4.569, 9.842], [9.011, 10.376, 10.231], [10.292, 5.917, 13.544], [6.982, 3.449, 11.944], [3.985, 4.706, 6.166], [6.793, 1.534, 15.672], [0.438, 3.373, 15.646], [5.349, 4.508, 5.24], [6.988, 3.467, 7.074], [8.74, 2.396, 10.345], [0.835, 4.737, 16.429], [10.188, 5.199, 8.479], [9.614, 4.097, 7.441], [8.158, 9.078, 12.657], [8.946, 6.193, 8.763], [3.477, 3.138, 6.404], [2.727, 4.041, 9.614], [4.702, 2.614, 8.486], [6.29, 4.815, 11.371], [-0.064, 8.928, 14.89], [4.105, 3.232, 9.815], [4.295, 1.884, 7.102], [8.472, 2.684, 11.925], [2.595, 9.152, 6.056], [4.532, 5.652, 7.416], [8.241, 4.316, 5.108], [0.747, 9.041, 7.975], [1.176, 2.365, 10.846], [1.891, 9.171, 12.414], [8.082, 8.095, 10.405], [0.603, 8.867, 13.367], [8.18, 1.117, 6.07], [0.695, 7.567, 5.697], [9.844, 1.242, 8.079], [0.072, 10.287, 5.876], [0.232, 5.026, 5.227], [2.03, 0.287, 9.542], [2.716, 5.594, 5.641], [6.854, 4.629, 5.922], [5.634, 1.477, 6.289], [7.288, 1.22, 8.48], [4.774, 3.05, 13.646], [9.772, 1.103, 6.428], [7.871, 9.551, 11.128], [5.046, 8.304, 6.869], [3.22, 8.6, 8.599], [7.529, 5.63, 10.757], [7.741, 6.78, 9.622], [6.85, 6.189, 6.432], [1.828, 9.186, 9.273], [0.929, 5.877, 7.656], [10.278, 2.436, 5.629], [2.255, 1.182, 10.856], [7.044, 1.832, 6.984], [1.336, 6.614, 18.338], [2.936, 2.767, 21.585], [10.342, 8.016, 18.031], [1.687, 6.259, 23.172], [5.79, 4.513, 23.596], [3.899, 5.926, 17.774], [2.965, 9.898, 19.445], [0.54, 4.51, 23.598], [1.688, 2.761, 23.172], [6.163, 9.509, 16.279], [8.185, 2.76, 21.586], [5.426, 4.106, 16.04], [1.843, 1.206, 19.022], [9.599, 8.009, 22.068], [6.937, 2.761, 23.172], [4.25, 4.481, 19.897], [3.053, 2.658, 19.471], [0.543, 8.009, 23.592], [4.35, 8.013, 22.067], [5.464, 9.763, 21.782], [6.855, 4.539, 19.71], [5.102, 4.906, 14.174], [9.343, 4.575, 19.978], [0.542, 1.011, 23.595], [8.184, 6.264, 21.585], [9.269, 1.002, 19.932], [5.79, 10.163, 13.654], [4.41, 9.444, 14.82], [2.983, 4.514, 23.544], [7.832, 6.351, 19.407], [0.213, 6.258, 21.782], [5.605, 5.801, 12.422], [6.791, 8.241, 19.265], [3.771, 7.944, 19.822], [8.026, 9.833, 19.466], [6.47, 6.249, 17.805], [0.215, 2.761, 21.781], [2.934, 9.76, 21.584], [7.253, 3.374, 17.636], [9.6, 4.509, 22.069], [1.774, 4.263, 19.376], [4.294, 2.592, 17.77], [8.271, 2.845, 19.391], [1.264, 9.334, 18.543], [8.234, 1.015, 23.543], [1.686, 9.76, 23.169], [2.879, 6.06, 19.488], [7.234, 5.123, 14.47], [3.992, 0.694, 15.642], [9.6, 1.012, 22.068], [5.792, 1.011, 23.597], [6.936, 6.262, 23.171], [5.56, 0.771, 17.239], [2.984, 8.011, 23.542], [5.519, 4.524, 18.142], [2.984, 1.013, 23.537], [4.335, 9.817, 18.006], [8.231, 4.512, 23.54], [4.35, 4.512, 22.068], [9.373, 8.034, 19.909], [8.235, 8.012, 23.544], [8.184, 9.763, 21.586], [7.431, 3.414, 15.694], [5.463, 2.762, 21.783], [2.934, 6.262, 21.585], [5.792, 8.014, 23.594], [9.211, 6.287, 17.942], [0.211, 9.76, 21.782], [3.272, 5.062, 14.843], [4.352, 1.011, 22.066], [6.938, 9.762, 23.173], [5.463, 6.263, 21.78], [8.367, 6.79, 13.416], [0.795, 8.116, 16.021], [1.081, 3.532, 14.142], [5.75, 1.327, 12.344], [9.82, 2.846, 18.127], [2.128, 0.3, 12.184], [9.116, 9.643, 17.792], [0.103, 4.743, 18.373], [3.404, 2.793, 15.552], [9.367, 3.127, 15.461], [1.355, 2.187, 16.27], [5.328, 7.958, 17.665], [2.379, 6.476, 16.159], [8.958, 8.193, 14.908], [6.901, 0.893, 18.754], [0.168, 0.837, 17.679], [4.216, 7.746, 15.862], [7.853, 10.274, 14.62], [8.033, 1.47, 12.896], [4.169, 1.018, 20.039]]}, "run_times": ["melt and quench of 2 cells with the learned potential PET-MAD, 64 runs (164 atoms): 2,374 to 6,176 s each on 4 vCPUs (AMD EPYC, Intel Xeon).", "r²SCAN relaxation, 128 runs (164 atoms): 116 to 1,543 s each on 16 vCPUs (AMD EPYC, Intel Xeon).", "HSE06 single point, 4 runs (164 atoms): 417 to 856 s each on 16 vCPUs (AMD EPYC, Intel Xeon)."]}